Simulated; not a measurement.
{"step": "H in the O vacancy → the vacancy + H on a nearby anion, in a cell of charge +1", "site": "a vacancy of O", "place": "6.4 Å into the amorphous InGaZnO₄ from interface 1, amorphous InGaZnO₄ under amorphous Al₂O₃", "stack": "amorphous Al₂O₃ on amorphous InGaZnO₄", "series": ["the reactions of one O vacancy (at O75, a vacancy of O) in a stack of amorphous Al₂O₃ on amorphous InGaZnO₄, by the reagent", "the step H in the O vacancy → the vacancy + H on a nearby anion, in a cell of charge +1, at the O vacancy of amorphous InGaZnO₄ in a stack of amorphous Al₂O₃ on amorphous InGaZnO₄, by its depth at interface 1, amorphous InGaZnO₄ under amorphous Al₂O₃", "H in the O vacancy → the vacancy + H on a nearby anion, in a cell of charge +1, at the vacancy that O75 leaves in a stack of amorphous Al₂O₃ on amorphous InGa₃Zn₂O₈, and in stacks made from the same glass, by the channel's share of In among In and Ga"], "model": "The clean cell has 270 atoms and is 11.0 × 11.0 Å in the plane. It repeats 14 Å of amorphous InGaZnO₄ and 11 Å of amorphous Al₂O₃, with no vacuum. The periodic stack has 14 Å of amorphous InGaZnO₄ and 11 Å of amorphous Al₂O₃, with two abrupt interfaces and no hydrogen. Both glasses were melted and quenched together, with walls to keep their cations from mixing, on the learned potential NEP89, and then annealed on the learned potential PET-MAD, while a restraint kept the layers from polarising along the normal. This one was chosen from 8 that r²SCAN relaxed, by their energies, gaps, built-in fields and odd coordinations. r²SCAN aged it by keeping whichever of 630 local disturbances lowered it, and relaxed its atoms and its period at a fixed area. The disorder of so small a cell leaves a built-in field of about 0.4 V/nm in the amorphous InGaZnO₄, in r²SCAN. It is one model of many possible local structures.", "method": "Plane-wave PAW DFT in our DFT code, with waves that fade out about a cutoff of 510 eV and end at 561, the one k-point (¼, ¼, ¼) and 0.01 eV of Gaussian smearing. A model of springs sketched routes for this step, with its possible partners and the sides from which they meet. A learned potential followed those, and proposed 4 routes. The meta-GGA r²SCAN took a single point at each one's top, and relaxed the ends of each, with all atoms free in a fixed lattice. It ran a climbing-image nudged elastic band of five inner images on 2 of them, and the one with about the lowest top is given, with a preference for the named bonds and for low ends. That path dipped under an end, so it was run again from the dip. The screened hybrid HSE06 then relaxed that route's ends and band again. The values in the double range-separated hybrid HISS are single points on HSE06's structures. A charge's periodic images are removed by this study's own solution of Komsa and Pasquarello's model for layered dielectrics. A band edge is the bulk's in the same functional, lined up by the potential in its layer. Every functional's start, top and end were solved with a search for lower electronic states. This is one step at one site of one model, and another mechanism can be lower. The energies have no vibrations, tunnelling or temperature.", "known_errors": "Against 10 measured activation energies of H₂'s reaction with dangling bonds and of the H's loss, with zero-point terms, HSE06 was 0.35 eV off on average (16% of their size). That missed our marks, but beat predicting no change between like cases. The others' mean misses were: HISS 0.36 eV (17%), r²SCAN 0.39 eV (18%). At the Si and Ge of a channel, its barriers counted from H₂ in the gas were on average 0.33 eV too low (21%), and its energies to free an H atom 0.48 eV too high (18%). Some of the measured barriers count from H₂ dissolved in the oxide, which could move that first error by 0.1 eV (6%) either way. Those are all in Si, SiGe, SiC or SiO₂, and no other material's, passivant's or step's energy was checked. In 162 cases drawn at random, a wider search from another seed found a top over 0.1 eV lower in r²SCAN for 11, by up to 1.05 eV (65% of its barrier). In 124 cases, VASP's r²SCAN barrier on the same structures differed by 0.01 eV on average (0.9%).", "notes": ["In HSE06 the program warned that an end may lie above its minimum, which would make the barrier from it too low.", "In HSE06 and r²SCAN an atom over 5 Å away moves by over 0.4 Å between the ends, so the energies may include a change in the stack itself.", "In HSE06 the path dips at least 0.07 eV under its start on that side of the top, so the barrier from that dip is higher.", "The two paths differ in whether Ga17–O238, In23–O232, Zn60–O129 and In33–O242 change, so some of the functionals' spread may come from that.", "In HSE06, HISS and r²SCAN the end has two electrons in the stack's own bands, or on atoms further from the site. Its energy then may depend on this thin cell, so no barrier or reaction energy uses it."], "conventions": "The reaction energy is the end's less the start's. Each is this route's own local minimum, with the reactants or the products side by side, and their lowest form can lie well under it. Atoms keep their numbers in the clean stack, but for added ones and the site's own H, which follow those, and z runs across the layers. Each near atom is given in one periodic image, so a bond may cross the cell's edge. An IAO charge is an atom's charge in our DFT code's intrinsic atomic orbitals. This thin cell's gap is wider than the bulk's, so it can hold a carrier on atoms that it would leave in a thick layer.", "bonds_in_HSE06": {"broken": ["Ga17–O238", "In21–O72", "In22–O131", "In23–O232", "In35–O65", "In36–H271", "In39–O117", "Zn41–O90", "Zn56–H271", "Zn60–O129"], "formed": ["Ga4–O247", "In33–O242", "In36–O243", "In39–O72", "Zn56–O90", "Zn60–O126", "Al146–O213", "O224–H271"]}, "barrier_eV": {"HSE06": 0.96, "HISS": 1.22, "r²SCAN": 0.89}, "agreement_of_the_functionals": {"spread_of_the_barrier": "0.33 eV, or 34% of HSE06's barrier"}, "paths": {"HSE06": {"distance_along_it_angstrom": [0.0, 1.52, 2.57, 3.46, 4.22, 4.91, 6.1], "uncorrected_energy_eV": [0.0, -0.07, 0.95, 0.23, 0.1, 0.03, -0.08], "lengths_angstrom": {"Ga4–O247": [2.84, 2.67, 2.71, 2.7, 2.59, 2.41, 2.12], "Ga17–O238": [2.05, 2.03, 2.03, 2.03, 2.05, 2.11, 2.35], "In21–O72": [2.43, 2.96, 2.89, 2.93, 2.96, 2.94, 3.04], "In22–O131": [2.3, 2.35, 2.33, 2.34, 2.42, 2.74, 3.25], "In23–O232": [2.47, 2.45, 2.41, 2.42, 2.48, 2.58, 2.81], "In33–O242": [2.96, 2.36, 2.32, 2.37, 2.36, 2.45, 2.44], "In35–O65": [2.46, 2.55, 2.53, 2.53, 2.57, 2.68, 2.92], "In36–O243": [3.4, 3.31, 3.11, 3.1, 2.88, 2.56, 2.39], "In36–H271": [1.87, 1.87, 2.4, 3.21, 3.45, 3.49, 3.58], "In39–O72": [3.14, 2.31, 2.38, 2.34, 2.31, 2.32, 2.29], "In39–O117": [2.33, 3.19, 3.18, 3.22, 3.23, 3.2, 3.13], "Zn41–O90": [2.06, 2.05, 2.06, 2.1, 2.48, 2.68, 2.86], "Zn50–H271": [2.48, 2.5, 2.36, 2.51, 2.62, 2.61, 2.6], "Zn56–O90": [3.56, 3.52, 3.35, 2.88, 2.17, 2.08, 2.04], "Zn56–H271": [1.76, 1.75, 1.88, 2.4, 2.68, 2.68, 2.67], "Zn60–O126": [2.91, 2.97, 2.98, 2.97, 2.92, 2.8, 2.22], "Zn60–O129": [2.1, 2.09, 2.08, 2.1, 2.11, 2.13, 2.43], "Al146–O213": [2.6, 2.49, 2.52, 2.48, 2.41, 2.41, 2.28], "O224–H271": [2.49, 2.41, 1.38, 0.97, 0.97, 0.97, 0.97]}}, "r²SCAN": {"distance_along_it_angstrom": [0.0, 0.79, 1.53, 2.4, 3.29, 4.04, 5.0], "uncorrected_energy_eV": [0.0, 0.09, 0.89, 0.2, -0.08, -0.18, -0.27], "lengths_angstrom": {"Ga4–O247": [2.67, 2.67, 2.67, 2.63, 2.48, 2.25, 2.11], "In21–O72": [2.43, 2.4, 2.41, 2.47, 2.5, 2.7, 2.91], "In22–O131": [2.33, 2.35, 2.33, 2.36, 2.47, 2.74, 3.19], "In35–O65": [2.46, 2.46, 2.45, 2.47, 2.52, 2.65, 2.86], "In36–O243": [3.33, 3.02, 2.95, 2.9, 2.55, 2.43, 2.38], "In36–H271": [1.87, 1.87, 2.36, 3.09, 3.35, 3.43, 3.52], "In39–O72": [3.09, 3.12, 3.12, 3.07, 2.94, 2.55, 2.35], "In39–O117": [2.3, 2.26, 2.27, 2.38, 2.56, 2.96, 3.08], "Zn41–O90": [2.05, 2.05, 2.05, 2.09, 2.35, 2.49, 2.69], "Zn50–H271": [2.41, 2.53, 2.35, 2.48, 2.6, 2.6, 2.59], "Zn56–O90": [3.58, 3.37, 3.31, 2.83, 2.14, 2.1, 2.06], "Zn56–H271": [1.73, 1.71, 1.84, 2.37, 2.67, 2.67, 2.65], "Zn60–O126": [2.88, 2.91, 2.91, 2.9, 2.84, 2.65, 2.28], "Al146–O213": [2.58, 2.63, 2.63, 2.57, 2.5, 2.41, 2.27], "O224–H271": [2.42, 2.23, 1.39, 0.98, 0.97, 0.97, 0.97]}}}, "hydrogen's_vibrations_in_r²SCAN": {"moving_atoms_with_all_others_held": ["H271"], "harmonic_modes_per_cm": {"start": [565, 1213, 1388], "top": ["1313i", 833, 1100], "end": [680, 807, 3563]}, "zero_point_energy_to_add_eV": {"barrier": {"H": -0.076, "D": -0.054}, "reverse_barrier": {"H": -0.193, "D": -0.137}, "reaction_energy": {"H": 0.117, "D": 0.083}}}, "rates": {"about": "Estimates as (kT/h) exp(−barrier/kT), with any zero-point term above, and with no entropy or tunnelling. They are for atoms that already lie as at that end, so the supply of a reactant isn't in them. A barrier under 0.15 eV has none, nor has a path with no top between its ends, or an end that is held or that lies over a dip. The isotope ratio is from the harmonic partition functions of the modes above. An error of 0.1 eV is a factor of 18 at 125 °C, and of 6 at 400 °C.", "forward at 125 °C": {"log10_per_second": {"HSE06": 1.7, "HISS": -1.6, "r²SCAN": 2.6}, "spread_in_decades": 4.2, "rate_over_that_with_D_for_every_moving_H": 2.1}, "forward at 400 °C": {"log10_per_second": {"HSE06": 6.5, "HISS": 4.6, "r²SCAN": 7.1}, "spread_in_decades": 2.5, "rate_over_that_with_D_for_every_moving_H": 1.6}}, "electrons_in_HSE06": {"gap of amorphous InGaZnO₄, eV": 2.62, "start": {"iao_charges": {"H271": -0.32, "Zn56": 1.5, "Zn50": 1.52, "In33": 1.09, "In36": 1.06, "O224": -0.98}, "localised orbitals over the valence edge of amorphous InGaZnO₄": [{"eV": 0.15, "spin": "both", "filling": 1.0, "largest_shares": {"H271": 0.21, "O206": 0.13, "O224": 0.09, "O130": 0.07}}]}, "top": {"iao_charges": {"H271": -0.01, "Zn56": 1.44, "Zn50": 1.51, "In33": 1.06, "In36": 0.84, "O224": -0.88}, "localised orbitals over the valence edge of amorphous InGaZnO₄": [{"eV": 1.55, "spin": "both", "filling": 1.0, "largest_shares": {"H271": 0.22, "O224": 0.15, "O206": 0.1, "In36": 0.1}}]}, "end": {"iao_charges": {"H271": 0.37, "Zn56": 1.48, "Zn50": 1.49, "In33": 1.06, "In36": 1.15, "O224": -0.82}}}, "ends_in_HSE06": {"start": [{"atom": "H271", "bonds_angstrom": {"Zn56": 1.761, "In36": 1.87}, "bond_angles_degrees": [109.2]}, {"atom": "Zn56", "bonds_angstrom": {"H271": 1.761, "O241": 1.972, "O237": 1.995, "O206": 2.026}, "bond_angles_degrees": [84.6, 92.9, 104.1, 109.3, 122.6, 138.8]}, {"atom": "Zn50", "bonds_angstrom": {"O195": 1.943, "O258": 1.97, "O224": 2.001, "O243": 2.03}, "bond_angles_degrees": [90.1, 101.7, 107.7, 110.1, 116.2, 129.5]}, {"atom": "In33", "bonds_angstrom": {"O247": 2.048, "O243": 2.077, "O237": 2.09, "O67": 2.131}, "bond_angles_degrees": [84.8, 87.5, 101.3, 115.9, 119.5, 124.5]}, {"atom": "In36", "bonds_angstrom": {"H271": 1.87, "O245": 2.132, "O261": 2.182, "O206": 2.198, "O242": 2.2, "O70": 2.238}}, {"atom": "O224", "bonds_angstrom": {"Ga6": 1.856, "Zn50": 2.001, "In38": 2.156}, "bond_angles_degrees": [107.1, 111.0, 121.6]}], "end": [{"atom": "H271", "bonds_angstrom": {"O224": 0.965}}, {"atom": "Zn56", "bonds_angstrom": {"O206": 1.898, "O237": 1.953, "O90": 2.037, "O241": 2.178}, "bond_angles_degrees": [84.7, 100.3, 111.4, 113.5, 115.0, 128.2]}, {"atom": "Zn50", "bonds_angstrom": {"O195": 1.922, "O258": 2.0, "O243": 2.018, "O224": 2.046}, "bond_angles_degrees": [82.2, 106.0, 110.6, 112.4, 114.5, 123.4]}, {"atom": "In33", "bonds_angstrom": {"O247": 2.1, "O237": 2.107, "O243": 2.153, "O67": 2.255, "O242": 2.443}}, {"atom": "In36", "bonds_angstrom": {"O245": 2.081, "O206": 2.095, "O261": 2.179, "O242": 2.237, "O243": 2.388, "O70": 2.403}}, {"atom": "O224", "bonds_angstrom": {"H271": 0.965, "Ga6": 1.97, "Zn50": 2.046, "In38": 2.382}, "bond_angles_degrees": [90.6, 107.2, 110.3, 112.0, 114.3, 121.6]}]}, "near_atoms_in_HSE06_angstrom": {"start": {"H271": [0.56, -0.61, -0.72], "O224": [-0.96, 1.14, 0.19], "Zn56": [1.57, 0.56, 0.12], "Zn50": [-1.43, 0.55, -1.66], "In36": [1.17, -2.33, -0.37], "Ga6": [-2.22, 0.4, 1.33], "O241": [1.37, 2.16, 1.25], "O243": [-0.45, -0.74, -2.89], "O206": [2.61, -1.08, 0.72], "O85": [-2.4, -1.47, 1.38], "O237": [2.36, 1.25, -1.57], "O245": [-0.86, -2.98, -0.35], "O258": [-3.02, -0.38, -0.97], "In38": [-0.62, 3.22, 0.66], "In33": [1.44, 0.12, -3.07], "Ga13": [-2.54, -2.16, -0.45], "Zn59": [0.6, 1.45, 3.03], "O266": [-1.47, 1.04, 2.99], "O242": [2.75, -2.27, -1.9], "O195": [-1.96, 1.95, -2.9], "O132": [-2.7, 3.41, 0.06], "Ga17": [-1.12, -2.39, -3.44], "O103": [-3.7, 1.52, 1.77], "In21": [1.72, 3.34, -2.33], "O95": [-2.76, -2.51, -2.43], "In23": [-4.17, -0.87, -2.64], "O90": [4.54, 2.02, 1.43], "O129": [-3.59, -3.72, 0.11], "O72": [3.19, 3.94, -0.49], "O247": [2.46, -0.31, -4.79], "Zn41": [-4.7, 2.67, 0.6], "In39": [2.48, -4.71, 1.45], "O131": [0.22, -2.7, -5.01], "O238": [-2.3, -2.03, -5.08], "Zn60": [-4.11, -3.96, -1.91], "O117": [3.18, -3.89, 3.52], "In22": [0.45, -4.98, -4.76], "Ga4": [5.28, -0.02, -4.96], "O232": [-5.29, -1.89, -4.6], "O126": [-3.97, -4.5, -4.77], "In35": [-2.65, 4.97, -5.45], "O65": [-1.06, -4.52, -6.55], "Al146": [2.9, 4.11, 7.06], "O213": [3.28, 4.22, 9.63]}, "top, those over 0.1 Å from the start": {"H271": [0.0, 0.0, 0.0], "O224": [-0.94, 1.0, 0.14], "Zn56": [1.79, 0.55, 0.14], "Zn50": [-1.5, 0.5, -1.76], "In36": [1.06, -2.11, -0.4], "O243": [-0.44, -0.83, -2.79], "O206": [2.71, -1.13, 0.68], "In33": [1.51, -0.07, -3.01], "O242": [2.41, -2.05, -2.19], "In21": [1.59, 3.28, -2.5], "O72": [3.18, 4.2, -0.27], "In39": [2.43, -4.92, 0.99], "Zn60": [-4.2, -3.96, -1.86], "O117": [3.22, -3.81, 3.85], "In22": [0.36, -5.0, -4.87]}, "end, those over 0.1 Å from the start": {"H271": [-0.1, 0.87, 0.59], "Zn56": [2.55, 0.73, 0.36], "Zn50": [-1.28, 0.47, -1.69], "In36": [1.15, -2.29, -0.54], "Ga6": [-2.41, 0.37, 1.34], "O241": [1.27, 2.22, 1.28], "O243": [0.07, -0.95, -2.19], "O206": [2.51, -1.15, 0.58], "O237": [2.46, 1.3, -1.51], "O258": [-2.93, -0.3, -0.87], "In38": [-0.54, 3.41, 0.72], "In33": [1.87, -0.09, -2.98], "O266": [-1.55, 1.05, 2.92], "O242": [2.81, -2.14, -2.04], "O195": [-1.88, 1.84, -2.9], "O132": [-2.59, 3.45, -0.03], "Ga17": [-0.86, -2.27, -3.33], "O103": [-3.8, 1.6, 1.73], "In21": [1.6, 3.15, -2.49], "O95": [-2.53, -2.33, -2.43], "In23": [-4.12, -0.73, -2.57], "O90": [4.06, 1.68, 1.35], "O72": [3.21, 4.24, -0.15], "O247": [2.85, -0.33, -4.83], "Zn41": [-4.47, 2.82, 0.48], "In39": [2.49, -4.93, 1.02], "O131": [0.18, -1.94, -4.87], "Zn60": [-3.79, -3.89, -2.35], "O117": [3.18, -3.84, 3.87], "In22": [0.41, -5.19, -4.92], "Ga4": [4.95, -0.09, -4.94], "O232": [-5.46, -1.93, -4.73], "O126": [-3.96, -4.42, -4.49], "In35": [-2.8, 4.89, -5.34], "O65": [-0.79, -4.31, -6.44], "Al146": [2.93, 4.08, 7.24], "O213": [3.23, 4.2, 9.5]}}, "other_routes_in_r²SCAN": ["Its top lies 0.46 eV over the given one's."], "run_times": ["r²SCAN relaxation in our DFT code (270 atoms): 71 s on 16 vCPUs (AMD EPYC).", "r²SCAN single point with a search for lower states in our DFT code, 4 runs (270 atoms): 121 to 158 s each on 16 vCPUs (AMD EPYC).", "sketches of the reaction's routes from a model of springs: 3 s on 2 vCPUs (AMD EPYC).", "searches for saddles and their ends with a learned potential, and not DFT (270 atoms): 56 s on one shared H100.", "r²SCAN single point in our DFT code, 4 runs (270 atoms): 38 to 65 s each on 16 vCPUs (AMD EPYC, Intel Xeon).", "r²SCAN relaxation of a reaction's end in our DFT code, 10 runs (270 atoms): 75 to 142 s each on 16 vCPUs (AMD EPYC).", "r²SCAN elastic band in our DFT code, 3 runs (270 atoms): 686 to 922 s each on 16 vCPUs (AMD EPYC).", "HSE06 relaxation in our DFT code (270 atoms): 19 s on one H200.", "HSE06 single point with a search for lower states in our DFT code, 3 runs (270 atoms): 35 to 40 s each on one H200.", "HSE06 relaxation of a reaction's end in our DFT code, 2 runs (270 atoms): 16 to 20 s each on one H200.", "HSE06 elastic band in our DFT code (270 atoms): 161 s on one H100.", "HSE06 single point with a search for lower states in our DFT code (270 atoms): 41 s on one H100.", "HISS single point with a search for lower states in our DFT code, 2 runs (270 atoms): 63 to 82 s each on one H100.", "HISS single point with a search for lower states in our DFT code, 2 runs (270 atoms): 60 to 68 s each on one H200.", "r²SCAN displacements of hydrogen in our DFT code, 3 runs (270 atoms): 131 to 182 s each on 16 vCPUs (AMD EPYC)."]}